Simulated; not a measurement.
{"formula": "PdGeSeS2", "space_group": "C2/m", "property": "point defect", "of": {"defect": "interstitial S"}, "method": {"name": "HSE06 supercell at one k-point, with the atoms held where r²SCAN+rVV10 left them after a search in PBEsol, and corrected for its size", "program": "VASP 6.6.1, with our DFT code for the band gap and the permittivities, and pydefect 0.10.1 for the correction"}, "notes": ["Charges from 0 to −2 were calculated, in a supercell of 50 atoms whose images lie 10.1 Å apart. There, at one mean-value k-point, away from Γ, VASP relaxed ten defect structures with PBEsol, and then, with r²SCAN+rVV10, the best at each charge that the defect held. A relaxation stops, often at its first step in the second functional, once it is predicted to gain under 4 meV more in the first or 8 meV in the second, and that gain is counted. One that runs out of steps may have up to 50 meV left. The size correction (after Kumagai and Oba) uses a static permittivity of 6.4 to 11.7 by axis.", "Only its likeliest places were calculated, so a lower one may have been missed. Only the nearest neighbours are listed, so longer bonds may be left out.", "The remaining notes are on the crystal's structure and ground state.", "The gap in r²SCAN+rVV10 is typically 20 to 30% too narrow, by our tests."], "values": {"host_band_gap_eV": 2.04, "stable_charges": [0], "further_charges_may_be_stable": true, "transition_levels": []}, "structure": {"cell": {"a": 14.324, "b": 3.502, "c": 9.364, "beta": 107.33}, "sites": [["Pd", "4i", 0.1174, 0, 0.4823], ["Ge", "4i", 0.4152, 0, 0.1904], ["Se", "4i", 0.4118, 0, 0.7071], ["S", "4i", 0.1294, 0, 0.9646], ["S", "4i", 0.3251, 0, 0.3476]], "relaxed_in": "r²SCAN+rVV10", "starting_structure": "a calculated one from the Open Quantum Materials Database"}, "ground_state": {"method": "r²SCAN+rVV10", "program": "our DFT code", "energy_above_hull_meV_per_atom": 2, "magnetic_order": "none"}, "notes_on_the_results": {"notes": ["VASP then ran HSE06 on two of the defect's structures and on the perfect cell, with the atoms held. Those are the states that were stable in r²SCAN or might become so, and the hybrid hasn't tested any other charge. The valence-band top is the perfect cell's highest level, moved by r²SCAN's step from its k-point to the true top, and the gap of 2.0 eV is HSE06's by our DFT code.", "The defect is neutral at every Fermi level, with no level found in the gap. No positive state was found to be stable in the gap. No negative state was found to be stable in the gap.", "Counting from the valence-band top, the study from r²SCAN+rVV10's energies, in the same gap, has no level in the gap.", "At a charge of 0, it has 1 S at 2.05 Å and 1 Ge at 2.23 Å, and one S atom has moved 1.0 Å away from it.", "No run was made at a positive charge, since the search stops where PBEsol shows no level of the defect's own for more holes, so such a state isn't ruled out."], "on_the_method": {"known_error": "This sort of defect wasn't checked systematically, but donors' levels deeper than 0.1 eV were 0.3 eV from measured ones on average, and anion vacancies' 0.5 eV."}}, "run_times": {"this_property": ["Our DFT code, r²SCAN single point, 2 runs (10 atoms): 11 s (60 k-points) and 23 s (225 k-points) on 4 vCPUs (AMD EPYC).", "Our DFT code, r²SCAN single point with band energies (10 atoms, 60 k-points, bands at 104 k-points): 9 s on 16 vCPUs (AMD EPYC).", "Our DFT code, r²SCAN single point with band energies, 2 runs (10 atoms, 60 k-points): 13 s (bands at 26 k-points) and 16 s (bands at 32 k-points) on 4 vCPUs (AMD EPYC).", "Our DFT code, HSE06 single point with band energies (10 atoms, 60 k-points, bands at 5 k-points): 2.2 min on 16 vCPUs (Intel Xeon).", "Our DFT code, r²SCAN single point with band energies (10 atoms, 96 k-points, bands at 4 k-points): 10 s on 4 vCPUs (Intel Xeon).", "Our DFT code, r²SCAN DFPT Γ-point phonons, permittivity and Born charges with their ground state (10 atoms, 60 k-points, further k-points of its own for the field's response): 56 s on 16 vCPUs (Intel Xeon).", "pydefect, finite-size charge corrections, 9 runs: 2 s each on 4 vCPUs (Intel Xeon), summing to 18 s.", "Its runs, timed or not, include those on the perfect crystal, and the semilocal search for the defect's structures."]}}